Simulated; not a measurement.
{"formula": "Mg2IrAl3", "space_group": "P6_3/mmc", "property": "relaxed structure and formation energy", "method": {"name": "r²SCAN", "program": "dft", "known_error": "On alloys and other crystals with few anions or none in our tests, it missed measured formation enthalpies by 0.05 eV per atom and volumes by 1.5% on average. Its competing phases and elements may have used any of our builds. Put on one zero, their energies agreed within 0.13 meV per atom in nine of ten, but about one magnetic run in fifty ended in another state."}, "notes": ["A learned potential took the relaxation's first steps, and DFT finished it. No distortion of lower symmetry was looked for, except any that an order of spins or orbitals brings, so the crystal may be unstable against one.", "The values with spin–orbit coupling rest on a further run, with no atom moved. All the others leave it out.", "The hull is built from a list of measured and predicted phases of these elements, in the same method. Most of those were relaxed by a learned potential and then loosely by DFT, which in a few left the potential's cell as it was.", "In our tests the cohesive energies of 22 transition metals missed by 0.4 eV per atom on average, and a compound carries its elements' errors in proportion.", "The states at the Fermi level are averaged over about 0.1 eV.", "The formation energy is relative to hcp Mg, fcc Ir and fcc Al.", "Our list of phases has no other structure of this formula, so none was compared."], "structure": {"cell": {"a": 5.222, "c": 8.443}, "sites": [["Mg", "4f", "1/3", "2/3", 0.056], ["Ir", "2a", 0, 0, 0], ["Al", "6h", 0.8353, 0.6706, 0.25]], "relaxed_in": "r²SCAN", "before_relaxation": {"source": "a calculated one from the Alexandria database", "space_group": "P6_3/mmc", "cell": {"a": 5.26, "c": 8.48}, "sites": [["Mg", "4f", "1/3", "2/3", 0.0574], ["Ir", "2a", 0, 0, 0], ["Al", "6h", 0.8343, 0.6686, 0.25]]}}, "values": {"formation_energy_eV_per_atom": -0.483, "energy_above_hull_meV_per_atom": 12, "cohesive_energy_eV_per_atom": 4.04, "band_gap_eV": 0.0, "states_at_fermi_level_per_eV_per_atom": 0.41, "unenhanced_sommerfeld_coefficient_mJ_per_K2_per_mol_of_atoms": 0.96, "density_g_per_cm3": 5.36, "volume_Å3_per_atom": 16.61, "magnetic_order": "none", "formation_energy_with_spin_orbit_eV_per_atom": -0.479, "band_gap_with_spin_orbit_eV": 0.0, "states_at_fermi_level_with_spin_orbit_per_eV_per_atom": 0.4, "dimensions_of_bonding": 3, "is_polar": false, "nearest_neighbours_Å": {"Al–Al": 2.58, "Ir–Al": 2.58, "Mg–Al": 3.0}, "neighbours": {"Mg": "9 Al (3 at 3.00 and 6 at 3.08 Å), 3 Ir at 3.05 Å and 4 Mg (3 at 3.16 and 1 at 3.28 Å)", "Ir": "6 Al at 2.58 Å and 6 Mg at 3.05 Å [icosahedron]", "Al": "4 Al (2 at 2.58 and 2 at 2.64 Å), 2 Ir at 2.58 Å and 6 Mg (2 at 3.00 and 4 at 3.08 Å) [icosahedron]"}, "lowest_mixture_of_other_formulas": [{"formula": "IrAl3", "space_group": "P6_3/mmc", "share_of_atoms": 0.667, "formation_energy_eV_per_atom": -0.742, "structure_is_from": "the Materials Project"}, {"formula": "Mg", "share_of_atoms": 0.333}], "energy_above_that_mixture_meV_per_atom": 12}, "notes_on_the_results": {"notes": ["The relaxed crystal is itself among the listed phases, one from Alexandria.", "No lower state came from starting with parallel or opposed spins."]}, "run_times": {"relaxation_and_ground_state": ["The learned potential PET-MAD, first guess at the structure, which DFT may not use (12 atoms): 16 s on 4 vCPUs (Intel Xeon).", "r²SCAN single point, 11 runs: from 5 s (12 atoms, 240 k-points, light settings) to 59 s (24 atoms, 120 k-points, spin-polarised, light settings) on 4 vCPUs, summing to 3.3 min.", "r²SCAN relaxation (12 atoms, 245 k-points, 5 steps): 11 s on 4 vCPUs (Intel Xeon 6975P-C).", "r²SCAN single point with band energies (12 atoms, 320 k-points, bands at 125 k-points): 82 s on 4 vCPUs (AMD EPYC 7R43).", "r²SCAN single point with density of states (12 atoms, 144 k-points, 1,152-point k-mesh for the density of states): 9 s on 4 vCPUs (Intel Xeon 6975P-C).", "r²SCAN+SOC single point with density of states (12 atoms, 144 k-points, 1,152-point k-mesh for the density of states): 23 s on 4 vCPUs (AMD EPYC 9R45).", "Together these used 23 vCPU-minutes."]}}